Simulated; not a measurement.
{"material": "Os(0001) on Ta-ended Ta₂N(10−11) (ε-Fe₂N structure)", "family": "metal films on conducting carbides and nitrides", "design": {"metal": "Os(0001)", "substrate": "Ta2N(10-11):Ta"}, "interface": "Os(0001) on Ta-ended Ta₂N(10−11) (ε-Fe₂N structure)", "metal_structure": "hcp", "model": "A clean film on a clean face, at 0 K. It is strained to a common cell with at least six of its atoms to a layer, and never to a smaller one or a multiple of that, even where the two lattices match, so it usually meets the face at many different sites. The work of adhesion is the work to part them, or twice the metal's surface energy if that is less. The contact angle follows from it by the Young–Dupré equation.", "method": "r²SCAN+rVV10 with PAW at 450 eV, in the DFT code. The learned potential PET-MAD searched for the face's reconstruction and the film's placing, and DFT relaxed the lowest that it found, with the ceramic's lower half held and the film's outer layers rigid. There is no dipole correction. The metal's surface energy is for the film's own strain, by r²SCAN+rVV10, with its own PAW datasets and a smooth cutoff centred on 540 eV. The crystal was strained in the plane as the film is, and its planes' spacing was relaxed. A slab of eight such planes, with one cell in the plane and so no room to reconstruct, was relaxed, and counted from that crystal. With no strain that method gives 3.64 J/m², against 3.64 at 450 eV in the DFT code. Each material's crystal, the ceramic's surface energy and an insulator's band edges were calculated once beforehand, and aren't among this design's timed runs. The crystals and edges are from the DFT code, and a surface energy whose method isn't given above is from the DFT code.", "check_against_measurements": {"summary": "The work of adhesion was compared with published wetting, mostly read at second hand (Samsonov 1980, Xiao 1996, Nicholas 1998, Frage 2002, and others). Nearly all is of liquid drops, whose works were divided by 0.78, the median ratio of the liquids' measured tensions to the calculated surface energies. Only six pairs on these crystals were scored, too few for a verdict. Changes between Ag, Cu, Co and Ni on TiN were 0.89 J/m² off, against 1.68 for predicting none. The one change of substrate was 2.7 J/m² off, against a single doubtful angle for Co on ZrN, so the least change is supported only for a change of metal. On TiN and TiC, Ag, Cu, Co and Sn came out 0.5 to 1.2 J/m² too high. Pairs that reacted in the laboratory or were disputed were left out, though some are allowed here, such as Co on TiC. The angle was not scored, and the height is unchecked. Those six are all on the rock salt structure. Two that were found later, Cu on Mo₂C and Ag on Ti₂SnC, were missed by 0.1 and 0.2 J/m². The second was calculated to wet fully, so its value is just twice silver's surface energy. The other structures are unchecked, as are films of Sb, Bi and compounds.", "properties": {"work of adhesion": {"bar": "missed, with an error in a change of 1.30 J/m² where at most 0.45 was allowed, on 4 independent changes where 8 were needed", "least_change_taken_as_resolved": "1.5 J/m²"}}}, "warnings": ["This face's ending names its highest atoms, or an ionic crystal's highest cation, which needn't make up its whole outer plane."], "caution": "Some of these results are doubtful; see the notes after them.", "work_of_adhesion_J_per_m2": 5.44, "work_to_part_J_per_m2": 5.44, "work_to_part_before_sides_relax_J_per_m2": 6.77, "work_to_part_by_PET_MAD_J_per_m2": 4.7, "given_back_as_sides_relax_J_per_m2": {"film": 0.9, "ceramic": 0.43}, "contact_angle_degrees": 53, "metal_surface_energy_J_per_m2": 3.39, "ceramic_surface_energy_mean_of_both_faces_J_per_m2": 3.28, "first_layer_above_highest_ceramic_atom_angstrom": 1.88, "first_layer_to_nearest_ceramic_atom": {"Os–Ta": {"least_angstrom": 2.49, "mean_angstrom": 2.74, "film_atoms": 12, "film_atoms_near_the_least": 10, "near_means_within_angstrom": 0.35}, "Os–N": {"least_angstrom": 3.34, "mean_angstrom": 3.82, "film_atoms": 12, "film_atoms_near_the_least": 3, "near_means_within_angstrom": 0.35}}, "in_the_top_angstrom_of_a_cell_of_the_bare_face": "3 Ta", "area_angstrom2": 70.9, "film_principal_strains": [-0.0333, -0.0531], "angle_as_laid_between_film_shortest_in_plane_bond_and_face_shortest_repeat_degrees": 0.0, "k_mesh": [5, 2, 1], "crystals": ["Ta₂N is indexed in P-31m, with a = 5.279 Å, c = 4.921 Å, as DFT relaxed it. It started from the Materials Project's entry mp-1079438, which PET-MAD relaxed first."], "structure_relaxed_by_PET_MAD": {"cell_angstrom": [[1.931, -4.913, 0.0], [12.503, 4.913, 0.0], [0.0, 0.0, 28.711]], "elements": ["Ta", "Ta", "Ta", "Ta", "Ta", "Ta", "N", "N", "Ta", "Ta", "N", "N", "Ta", "Ta", "N", "N", "Ta", "Ta", "Ta", "Ta", "Ta", "Ta", "Ta", "Ta", "N", "N", "Ta", "Ta", "N", "N", "Ta", "Ta", "N", "N", "Ta", "Ta", "Ta", "Ta", "Ta", "Ta", "Ta", "Ta", "N", "N", "Ta", "Ta", "N", "N", "Ta", "Ta", "N", "N", "Ta", "Ta", "Os", "Os", "Os", "Os", "Os", "Os", "Os", "Os", "Os", "Os", "Os", "Os", "Os", "Os", "Os", "Os", "Os", "Os", "Os", "Os", "Os", "Os", "Os", "Os", "Os", "Os", "Os", "Os", "Os", "Os", "Os", "Os", "Os", "Os", "Os", "Os", "Os", "Os", "Os", "Os", "Os", "Os", "Os", "Os", "Os", "Os", "Os", "Os"], "positions_angstrom": [[12.519, 2.958, 14.601], [6.979, -1.463, 14.513], [9.676, 2.816, 14.114], [4.274, -2.191, 14.239], [7.328, 1.266, 13.961], [2.061, -3.997, 13.918], [9.384, 0.913, 13.338], [2.16, 0.852, 13.274], [11.508, 0.724, 13.141], [4.31, 0.766, 13.182], [13.075, 2.154, 12.785], [5.785, 2.316, 12.841], [9.112, -0.963, 12.546], [1.923, -1.083, 12.566], [11.29, -1.191, 12.233], [4.045, -1.202, 12.283], [11.547, 3.546, 11.926], [6.166, -1.363, 11.915], [9.144, 1.775, 11.37], [3.868, -3.165, 11.377], [13.511, 1.481, 10.896], [6.291, 1.517, 10.927], [11.116, -0.343, 10.267], [3.895, -0.35, 10.258], [11.331, 4.453, 9.996], [6.046, -0.46, 9.996], [8.183, -0.565, 9.728], [0.966, -0.565, 9.728], [9.654, 0.958, 9.438], [2.437, 0.958, 9.438], [11.115, 2.492, 9.107], [5.829, -2.422, 9.107], [13.24, 2.412, 8.883], [7.955, -2.501, 8.883], [8.162, 2.275, 8.646], [2.876, -2.638, 8.646], [13.099, 0.456, 8.083], [5.882, 0.456, 8.083], [9.98, 0.173, 7.452], [2.764, 0.173, 7.452], [13.033, 3.26, 6.89], [7.748, -1.654, 6.89], [9.882, -1.759, 6.614], [2.665, -1.759, 6.614], [10.087, 3.144, 6.505], [4.801, -1.769, 6.505], [13.572, -0.297, 6.042], [6.356, -0.297, 6.042], [7.845, 1.229, 5.957], [2.559, -3.684, 5.957], [9.898, 1.328, 5.5], [4.612, -3.585, 5.5], [11.942, 1.009, 5.64], [4.726, 1.009, 5.64], [5.462, -1.559, 16.682], [6.494, -4.08, 15.737], [8.05, -2.089, 16.714], [9.683, 0.052, 16.664], [9.033, -4.451, 16.613], [10.604, -2.323, 16.59], [12.227, -0.174, 15.81], [13.839, 1.796, 16.601], [13.108, -2.738, 16.647], [14.726, -0.579, 16.709], [16.427, 1.314, 16.619], [17.347, -1.053, 16.619], [5.287, -3.044, 18.846], [6.227, -5.462, 18.818], [7.842, -3.479, 18.878], [9.452, -1.39, 18.841], [6.884, -0.999, 18.833], [10.414, -3.849, 18.796], [12.004, -1.779, 18.839], [13.58, 0.277, 18.863], [11.049, 0.639, 18.818], [14.564, -2.194, 18.802], [16.18, -0.156, 18.877], [15.218, 2.303, 18.794], [5.483, -1.528, 21.056], [6.448, -3.985, 21.056], [8.05, -1.938, 21.056], [9.651, 0.11, 21.056], [9.015, -4.394, 21.056], [10.616, -2.347, 21.056], [12.217, -0.3, 21.056], [13.818, 1.747, 21.056], [13.182, -2.756, 21.056], [14.784, -0.709, 21.056], [16.385, 1.338, 21.056], [17.35, -1.119, 21.056], [5.271, -3.03, 23.211], [6.237, -5.486, 23.211], [7.838, -3.439, 23.211], [9.439, -1.392, 23.211], [6.872, -0.982, 23.211], [10.404, -3.848, 23.211], [12.005, -1.801, 23.211], [13.606, 0.246, 23.211], [11.04, 0.655, 23.211], [14.572, -2.211, 23.211], [16.173, -0.164, 23.211], [15.207, 2.293, 23.211]]}, "structure_relaxed_by_DFT": {"cell_angstrom": [[1.931, -4.913, 0.0], [12.503, 4.913, 0.0], [0.0, 0.0, 28.711]], "elements": ["Ta", "Ta", "Ta", "Ta", "Ta", "Ta", "N", "N", "Ta", "Ta", "N", "N", "Ta", "Ta", "N", "N", "Ta", "Ta", "Ta", "Ta", "Ta", "Ta", "Ta", "Ta", "N", "N", "Ta", "Ta", "N", "N", "Ta", "Ta", "N", "N", "Ta", "Ta", "Ta", "Ta", "Ta", "Ta", "Ta", "Ta", "N", "N", "Ta", "Ta", "N", "N", "Ta", "Ta", "N", "N", "Ta", "Ta", "Os", "Os", "Os", "Os", "Os", "Os", "Os", "Os", "Os", "Os", "Os", "Os", "Os", "Os", "Os", "Os", "Os", "Os", "Os", "Os", "Os", "Os", "Os", "Os", "Os", "Os", "Os", "Os", "Os", "Os", "Os", "Os", "Os", "Os", "Os", "Os", "Os", "Os", "Os", "Os", "Os", "Os", "Os", "Os", "Os", "Os", "Os", "Os"], "positions_angstrom": [[12.528, 2.992, 14.584], [6.98, -1.435, 14.503], [9.691, 2.827, 14.1], [4.295, -2.207, 14.213], [7.343, 1.274, 13.943], [2.084, -3.989, 13.962], [9.386, 0.893, 13.319], [2.174, 0.832, 13.248], [11.526, 0.722, 13.125], [4.344, 0.761, 13.186], [13.072, 2.157, 12.783], [5.776, 2.318, 12.83], [9.13, -0.988, 12.49], [1.938, -1.089, 12.501], [11.294, -1.188, 12.21], [4.053, -1.195, 12.261], [11.54, 3.566, 11.908], [6.181, -1.334, 11.904], [9.17, 1.771, 11.362], [3.884, -3.174, 11.374], [13.512, 1.49, 10.889], [6.285, 1.525, 10.913], [11.115, -0.343, 10.244], [3.892, -0.354, 10.242], [11.331, 4.453, 9.996], [6.046, -0.46, 9.996], [8.183, -0.565, 9.728], [0.966, -0.565, 9.728], [9.654, 0.958, 9.438], [2.437, 0.958, 9.438], [11.115, 2.492, 9.107], [5.829, -2.422, 9.107], [13.24, 2.412, 8.883], [7.955, -2.501, 8.883], [8.162, 2.275, 8.646], [2.876, -2.638, 8.646], [13.099, 0.456, 8.083], [5.882, 0.456, 8.083], [9.98, 0.173, 7.452], [2.764, 0.173, 7.452], [13.033, 3.26, 6.89], [7.748, -1.654, 6.89], [9.882, -1.759, 6.614], [2.665, -1.759, 6.614], [10.087, 3.144, 6.505], [4.801, -1.769, 6.505], [13.572, -0.297, 6.042], [6.356, -0.297, 6.042], [7.845, 1.229, 5.957], [2.559, -3.684, 5.957], [9.898, 1.328, 5.5], [4.612, -3.585, 5.5], [11.942, 1.009, 5.64], [4.726, 1.009, 5.64], [5.418, -1.564, 16.626], [6.432, -4.053, 15.712], [8.028, -2.096, 16.662], [9.654, 0.048, 16.635], [8.998, -4.451, 16.575], [10.558, -2.342, 16.526], [12.18, -0.219, 15.843], [13.781, 1.797, 16.571], [13.073, -2.742, 16.582], [14.7, -0.565, 16.683], [16.366, 1.324, 16.544], [17.315, -1.06, 16.559], [5.247, -3.045, 18.818], [6.194, -5.474, 18.795], [7.806, -3.474, 18.859], [9.419, -1.395, 18.812], [6.832, -1.003, 18.795], [10.375, -3.855, 18.752], [11.971, -1.792, 18.804], [13.544, 0.269, 18.842], [11.018, 0.641, 18.774], [14.519, -2.205, 18.781], [16.156, -0.16, 18.828], [15.182, 2.302, 18.751], [5.444, -1.534, 20.99], [6.41, -3.991, 20.99], [8.011, -1.944, 20.99], [9.612, 0.104, 20.99], [8.976, -4.4, 20.99], [10.577, -2.353, 20.99], [12.178, -0.306, 20.99], [13.78, 1.741, 20.99], [13.144, -2.762, 20.99], [14.745, -0.715, 20.99], [16.346, 1.332, 20.99], [17.311, -1.125, 20.99], [5.233, -3.035, 23.145], [6.198, -5.492, 23.145], [7.799, -3.445, 23.145], [9.4, -1.398, 23.145], [6.834, -0.988, 23.145], [10.366, -3.854, 23.145], [11.967, -1.807, 23.145], [13.568, 0.24, 23.145], [11.001, 0.65, 23.145], [14.533, -2.217, 23.145], [16.134, -0.169, 23.145], [15.169, 2.287, 23.145]]}, "notes_on_the_results": {"warnings": ["To fit the cell, the film's area is reduced by over 5%. The metal's surface energy is that strained film's. The comparison with measurements used unstrained ones, so it doesn't test this one.", "The work to part, the contact angle and any cap on the work of adhesion are the strained film's too. A thick film or a drop would shed the strain, and its values would need a less strained cell."]}, "run_times": ["search of a film's placings with PET-MAD (102 atoms): 124 s on 16 vCPUs (AMD EPYC).", "r²SCAN+rVV10 relaxation of a slab, 5 runs (48 to 102 atoms): 56 to 594 s each on 16 vCPUs (AMD EPYC, Intel Xeon).", "r²SCAN+rVV10 relaxation of a metal's crystal and slab, 2 runs (2 to 8 atoms): 18 to 106 s each on 16 vCPUs (AMD EPYC, Intel Xeon)."]}